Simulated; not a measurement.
{"material": "amorphous Si₇₇Al₂₃ oxide", "nominal_atomic_percent": {"Al": 7.97, "O": 65.34, "Si": 26.69}, "how_its_cells_were_made": "The learned potential PET-MAD-S 1.6 cooled 6 melts of about 100 atoms (starting temperature 4100 to 4400 K) at 91 to 98 K/ps, with its pressure corrected to DFT's, to 45% of their starting temperature, and then to 300 K in a few ps. VASP, in r²SCAN+rVV10 without spin, then relaxed each glass's atoms and volume at 0 K. Springs kept the hot anions from pairing. So fast a quench leaves more disorder than a real glass has, and the composition may really crystallise or unmix.", "cell": "Number 5 of 6. One cell's values scatter about the glass's.", "atoms_in_the_cell": {"Al": 8, "O": 66, "Si": 27}, "structure": {"method": "A learned potential's quench, last relaxed in r²SCAN+rVV10 by our DFT code.", "cubic_cell_side_angstrom": 11.446, "positions_angstrom": {"Al": [[3.11, 4.59, 4.76], [9.03, 11.23, 5.63], [1.9, 5.21, 9.47], [6.66, 8.7, 10.56], [11.15, 4.07, 4.27], [0.3, 1.43, 5.54], [4.34, 2.94, 1.18], [6.57, 5.82, 0.57]], "O": [[5.36, 0.08, 11.31], [0.68, 6.25, 10.01], [2.14, 3.79, 10.4], [4.39, 2.58, 10.96], [1.25, 0.09, 5.16], [1.29, 4.78, 7.92], [3.22, 7.73, 1.75], [9.34, 0.22, 3.97], [1.05, 2.82, 6.2], [11.21, 8.55, 9.4], [1.41, 4.19, 3.77], [3.53, 4.98, 6.4], [1.25, 6.95, 3.41], [0.32, 0.24, 2.74], [5.81, 4.8, 7.8], [2.71, 2.96, 1.77], [10.0, 8.73, 0.23], [2.36, 1.2, 9.8], [3.9, 3.08, 4.59], [9.39, 9.59, 5.92], [8.31, 4.95, 6.92], [9.86, 1.56, 1.68], [7.58, 7.38, 0.1], [10.59, 3.08, 8.01], [3.58, 5.81, 3.62], [0.25, 8.16, 5.59], [4.94, 1.78, 2.47], [5.05, 6.01, 11.25], [7.38, 10.3, 10.28], [10.02, 5.18, 3.61], [3.67, 5.79, 8.97], [7.0, 2.6, 7.0], [11.41, 0.76, 8.82], [10.31, 0.9, 6.47], [6.26, 0.72, 8.8], [1.99, 5.45, 1.5], [9.26, 6.97, 5.58], [5.19, 10.57, 2.32], [10.89, 2.27, 4.13], [9.63, 3.15, 11.05], [7.46, 4.47, 0.03], [3.76, 3.19, 8.46], [0.34, 1.72, 11.3], [1.53, 9.48, 3.52], [9.6, 6.22, 1.28], [3.25, 10.04, 0.52], [10.46, 6.44, 7.82], [0.04, 3.6, 1.6], [3.23, 7.76, 10.5], [7.41, 1.7, 10.94], [5.56, 8.9, 0.41], [6.51, 3.3, 4.02], [7.87, 3.69, 9.15], [10.81, 4.7, 6.0], [5.23, 0.77, 4.56], [8.75, 1.19, 8.5], [5.56, 4.14, 1.71], [1.11, 8.47, 0.38], [5.71, 7.76, 9.39], [7.55, 0.16, 6.41], [7.32, 5.74, 2.49], [0.49, 10.68, 10.76], [8.43, 3.69, 2.33], [10.41, 8.46, 3.63], [9.55, 6.64, 10.14], [2.95, 0.17, 3.16]], "Si": [[9.22, 7.29, 0.12], [3.17, 2.65, 9.92], [11.42, 9.16, 10.91], [9.0, 5.26, 2.41], [2.58, 6.52, 2.58], [6.87, 4.09, 2.64], [10.89, 6.95, 9.29], [4.85, 10.27, 0.74], [4.53, 0.28, 3.16], [5.19, 2.35, 4.11], [7.32, 1.12, 7.64], [0.86, 0.7, 10.18], [10.38, 1.02, 3.09], [1.52, 11.07, 3.65], [0.3, 3.84, 7.17], [7.23, 4.03, 7.73], [8.04, 3.21, 10.68], [4.51, 6.89, 10.02], [10.24, 1.48, 8.03], [2.72, 8.5, 0.41], [9.63, 5.8, 6.61], [6.67, 0.33, 10.34], [0.57, 8.27, 3.97], [10.08, 8.34, 5.26], [4.2, 4.62, 7.8], [1.57, 4.0, 2.06], [10.67, 2.52, 0.65]]}}, "density": {"method": "The volume that VASP's r²SCAN+rVV10 gave after the learned potential's quench.", "known_error": "It was 4% from the measured density (root mean square) in 45 oxide glasses and dense films.", "caution": "Some of these results are doubtful; see the notes after them.", "g_per_cm3": 2.25, "notes_on_the_results": {"caution": ["In this cell, 8.7% of the volume lies over 2.2 Å from any atom, where another cell of this glass has 2%. Such holes can put the density, the conductivity and the dielectric constants far under a dense film's."]}}, "thermal_conductivity": {"method": "Calculated by the harmonic theory of Allen and Feldman, in r²SCAN+rVV10 without spin, by our plane-wave PAW DFT code. That relaxed the cell's atoms again at its volume, to 0.003 eV/Å, and found its force constants by perturbation theory, at 500 eV and Γ. They were interpolated to 4×4×4 wavevectors, with the long-ranged forces of the Born charges. A mode's diffusivity sums its couplings to the others by the heat flux, and we gave that sum's delta function a Gaussian's standard deviation of 1.5 meV, which is four spacings of the lower half of the modes. The modes have Bose–Einstein statistics, and the structure is frozen at every temperature. Anharmonicity, the long free paths of sound waves, any electrons' heat and a film's interfaces are left out.", "known_error": "It usually reads low, and it failed its check on films. For about 55 bulk oxide glasses at room temperature, it gave a median 0.8 of the measured value, and 0.65 to 1.1 for eight in ten. About a quarter of those were measured as diffusivities, which we multiplied by our own heat capacities. For 19 oxide and nitride films the median was 0.8 too, but that range was 0.5 to 1.6, and it predicted the changes between one laboratory's films no better than assuming none. In–Zn and In–Ga–Zn oxides read 0.45 to 0.75, and no oxide of Hf or Zr could be checked. Other temperatures are nearly unchecked, and the cold values can be much lower still, as Si₃N₄'s was at 100 K.", "at_300_k_w_per_m_k": 0.81, "along_x_y_and_z_at_300_k_w_per_m_k": [0.81, 0.89, 0.731], "by_temperature_w_per_m_k": {"100 K": 0.395, "150 K": 0.552, "200 K": 0.664, "250 K": 0.747, "300 K": 0.81, "400 K": 0.897, "500 K": 0.953, "600 K": 0.989}}, "dielectric_response": {"method": "Perturbation theory in r²SCAN+rVV10 by our DFT code, on a shifted 2×2×2 mesh, with the ions' part from the harmonic modes at Γ. One soft mode can dominate that part in a cell.", "known_error": "These weren't themselves checked against measurements. In 356 oxide cells both constants were a median 2% above those of a method in VASP, whose static constant erred by about 25% against measured oxides. That one was 1.6 to 1.8 times too high for five of nine films with much La or Zr, and only 0.4 to 0.6 of the four highest measured constants, those of Nb₂O₅, SrTa₂O₆, LaLuO₃ and a bismuth borate.", "electronic_dielectric_constant": 2.18, "static_dielectric_constant": 4.3, "mean_born_charges_e": {"Al": 2.65, "O": -1.59, "Si": 3.09}}, "run_times": ["r²SCAN+rVV10 relaxation, perturbation theory with a field and Allen–Feldman sums in our DFT code (101 atoms): 800 s on 16 vCPUs (AMD EPYC)."]}